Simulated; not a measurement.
{"formula": "GdCuAl2", "space_group": "Cmmm", "property": "orbital make-up of the electronic states", "method": {"name": "r²SCAN, with Löwdin's projections of the states", "program": "our DFT code", "known_error": "In our tests on 61 crystals, our DFT code and VASP agreed within 0.05 eV on a centre and 1 point on a share nine times in ten, but another choice of orbitals often changes a share by 10 to 60% of itself, and typically moves a centre by 0.1 eV, or by 0.3 for an early metal's d and 0.7 for a metal's p."}, "notes": ["Our DFT code projects the states on free atoms' orbitals, made orthogonal by Löwdin's method, and our own script averages over energy, so counts and shares are approximate.", "A shell's centre is the mean energy of the middle 80% of its filled states, over all its element's atoms, and its marks are the means around their 10% and 90% points. Its count includes its share of the bonds, so a formally empty shell has one too.", "r²SCAN puts Gd's filled 4f states about 3 eV too high, and its empty ones too low.", "Energies are from the Fermi level, and states are counted down to −12 eV, or −17 for Gd 5d and Al 3p. A shell may have gaps between its marks, so its centre is a mean and needn't be a level. Weight in a distant band can pull a mark far out, and the centre too.", "Densities of states are of both spins, and are converged to about 5%, except beside narrow peaks and in dips. Those at the Fermi level are averaged over about 0.1 eV, so beside a steep edge they take in its tail.", "The rest of the states lies in shells that aren't named, such as most elements' outer s, or in no orbital, as between the atoms. Most metals' empty p shells aren't projected on, so their neighbours' counts and shares take in part of that weight.", "The d shell of Gd is wide enough to take in part of the neighbours' states, so its weight in the filled states and at the Fermi level can be too high.", "These states are calculated without spin–orbit coupling, which would split Gd 4f.", "The remaining notes are on the crystal's structure and ground state.", "r²SCAN can choose the wrong magnetic order in a metal."], "structure": {"cell": {"a": 4.235, "b": 17.772, "c": 4.083}, "sites": [["Gd", "4i", 0, 0.3576, 0], ["Cu", "4j", 0, 0.0764, 0.5], ["Al", "2a", 0, 0, 0], ["Al", "2c", 0.5, 0, 0.5], ["Al", "4j", 0, 0.2107, 0.5]], "relaxed_in": "r²SCAN", "starting_structure": "a calculated one from the Open Quantum Materials Database"}, "values": {"filled_shells": {"Gd 5d": {"electrons_per_atom": 2.3, "centre_eV": -1.98, "lower_mark_eV": -5.6, "upper_mark_eV": -0.3}, "Gd 4f": {"electrons_per_atom": 7.0, "centre_eV": -5.26, "lower_mark_eV": -5.3, "upper_mark_eV": -5.2}, "Cu 3d": {"electrons_per_atom": 9.7, "centre_eV": -3.71, "lower_mark_eV": -4.5, "upper_mark_eV": -2.9}, "Al 3p": {"electrons_per_atom": 2.4, "centre_eV": -2.64, "lower_mark_eV": -6.4, "upper_mark_eV": -0.6}}, "states_at_the_fermi_level_per_eV_per_atom": 0.44, "mean_states_per_eV_per_atom_in_ranges_from_the_fermi_level": {"−1.5 to 0 eV": 0.57, "−0.3 to 0 eV": 0.46, "0 to 0.3 eV": 0.46, "0 to 1.5 eV": 0.35}, "shares_at_the_fermi_level_percent": {"Gd 5d": 45, "Al 3p": 38, "Cu 3d": 7, "Gd 4f": 1, "the rest": 9}, "states_at_the_fermi_level_per_eV_per_atom_of_its_element": {"Gd 5d": 0.8, "Gd 4f": 0.022, "Cu 3d": 0.12, "Al 3p": 0.33}}, "ground_state": {"method": "r²SCAN", "program": "our DFT code", "energy_above_hull_meV_per_atom": 44, "magnetic_order": "antiferromagnetic"}, "notes_on_the_results": {"notes": ["Within 1.5 eV of the Fermi level the density of states, per eV and atom and averaged over about 0.1 eV, is highest (0.64) at −1.00 eV. Within 1.5 eV of the Fermi level it is lowest (0.20) at +1.15 eV.", "The remaining notes are on the crystal's structure and ground state.", "Another structure of this formula, one built by analogy with a form of PrAgAl₂, in space group R-3m, lies 31 meV per atom below the crystal."]}, "run_times": {"this_property": ["Our DFT code, r²SCAN single point with density of states (16 atoms, 405 k-points, 2,048-point k-mesh for the density of states, spin-polarised): 2.1 min on 16 vCPUs (Intel Xeon)."]}}